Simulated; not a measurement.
{"material": "amorphous Hf₅₈La₃₀Si₁₂ oxynitride with 42% N", "family": "amorphous high-κ oxides", "design": {"base": "Hf", "second": "La", "second_percent": 30, "third": "Si", "third_percent": 12, "fourth": null, "fourth_percent": 0, "nitrogen": 42}, "nominal_atomic_percent": {"Hf": 22.93, "La": 11.86, "N": 25.39, "O": 35.07, "Si": 4.75}, "method": "One cell of this glass, which learned potentials quenched from the melt and DFT then relaxed. One cell's values scatter about the glass's. Springs kept the hot anions from pairing. So fast a quench leaves more disorder than a real glass has, and the composition may really crystallise or unmix. VASP then calculated the cells in r²SCAN+rVV10 at one k-point, without spin. A cell counts as relaxed if no force is over 0.15 eV/Å. A learned potential proposes how the ions follow a strain or a field, and directions in which it slides are pinned. That can leave one cell's modulus a fifth too high. The moduli are Voigt's averages, an upper bound. Neighbours are counted within 1.32 times the cation's usual distance to its three nearest anions, and their means are over the cations. The mean bond length averages each kind of bond's median. The formation energy is from the elements' crystals and molecules, whose runs had their own cutoff and k-meshes, with no correction. The electrons' responses are plain r²SCAN's. The spectrum is of independent electrons on a finer mesh, with the empty bands raised by HSE06's shift. Tauc's line is fitted where α is 30,000 to 200,000 per cm, and no gap is given where it ends well below the cells' lowest transitions. The index is at 633 nm, from ε∞ in a finite field, with that spectrum's dispersion.", "check_against_measurements": {"summary": "Against measurements on dense films and bulk glasses of oxides and oxynitrides, this method's mean error, and its root-mean-square error in a change, were: density 1% low and 5% (45 cases); Young's modulus 18% low and 21% (29 cases); index 1% high and 3% (34 cases); dielectric constant κ 3% low and 37% (76 cases); Tauc gap 13% low and 23% (31 cases, and 1 with no value). Over amorphous materials of all sorts, they were 1% high and 2% for 50 bond lengths, and 1% high and 13% for 53 coordination numbers. No formation energy or thermal conductivity was compared.", "properties": {"density": {"bar": "met", "least_change_taken_as_resolved": "12%"}, "Young's modulus": {"bar": "missed, with an error in a change of 21% (23% among films), against a bar of 11% and 64% for predicting no change", "least_change_taken_as_resolved": "26%"}, "refractive index": {"bar": "missed, with an error in a change of 4.1% among films, against a bar of 3.5% and 19% for predicting no change", "least_change_taken_as_resolved": "7%"}, "dielectric constant κ": {"bar": "missed, with an error in a change of 37% (45% among films), against a bar of 15% and 90% for predicting no change", "least_change_taken_as_resolved": "57%"}, "Tauc gap": {"bar": "missed, with an error in a change of 23%, against a bar of 9% and 39% for predicting no change", "least_change_taken_as_resolved": "26%"}, "mean bond length": {"bar": "missed, with an error in a change of 2.7% among films, against a bar of 2% and 22% for predicting no change", "least_change_taken_as_resolved": "4%"}, "mean coordination number": {"bar": "missed, with an error in a change of 13% (15% among films), against a bar of 10% and 69% for predicting no change", "least_change_taken_as_resolved": "17%"}}}, "known_limit": "In the comparison with measurements, five of nine films with much La or Zr had a calculated κ of 1.6 to 1.8 times the measured one, though two of LaLuO₃ had a third too little. So a rise in κ that comes from adding either may not be real.", "atoms_in_the_cell": {"Hf": 24, "La": 12, "N": 26, "O": 37, "Si": 5}, "density_g_per_cm3": 7.947, "youngs_modulus_gpa": 123.409, "mean_coordination": 5.805, "mean_bond_length_angstrom": 2.229, "formation_energy_ev_per_atom": -2.792, "static_dielectric_constant": 21.208, "refractive_index": 2.291, "tauc_gap_ev": 3.566, "bulk_modulus_gpa": 126.055, "shear_modulus_gpa": 46.157, "electronic_dielectric_constant": 4.984, "hse06_gap_between_levels_at_gamma_ev": 3.649, "failures": [], "structure_from_the_learned_potential": {"cubic_cell_side_angstrom": 11.38, "positions_angstrom": {"Hf": [[8.503, 1.748, 3.762], [0.112, 4.16, 10.415], [5.823, 11.241, 3.178], [6.299, 8.401, 1.82], [8.736, 2.817, 7.13], [9.166, 7.525, 0.457], [5.892, 3.589, 9.429], [4.455, 6.295, 7.726], [3.03, 2.782, 2.773], [6.952, 2.073, 0.932], [0.743, 4.794, 7.371], [11.072, 7.61, 4.256], [1.564, 5.668, 1.621], [9.593, 4.764, 1.743], [3.681, 6.551, 10.817], [0.651, 8.75, 1.545], [2.458, 5.201, 4.725], [0.563, 7.015, 10.123], [10.038, 10.798, 5.69], [8.837, 10.167, 2.336], [2.823, 1.88, 10.954], [0.178, 1.306, 9.036], [9.54, 4.83, 4.887], [1.664, 7.839, 6.975]], "La": [[5.687, 5.161, 1.952], [2.648, 9.79, 9.646], [3.15, 2.355, 7.571], [6.312, 8.566, 9.728], [10.694, 1.431, 1.118], [6.848, 0.033, 6.952], [0.464, 2.213, 4.734], [9.854, 9.708, 9.112], [5.779, 3.255, 5.374], [3.559, 8.313, 3.632], [7.231, 7.868, 5.136], [8.718, 6.156, 8.003]], "N": [[5.86, 7.184, 3.376], [10.259, 8.638, 2.61], [2.951, 0.039, 0.554], [9.901, 2.575, 8.876], [2.138, 0.434, 5.547], [7.251, 9.72, 3.434], [0.484, 9.226, 5.547], [3.954, 7.799, 9.111], [0.031, 11.342, 7.257], [7.981, 9.125, 0.748], [2.0, 3.713, 5.91], [1.848, 5.396, 10.799], [4.789, 9.726, 1.954], [7.862, 4.283, 5.821], [0.852, 2.31, 10.967], [0.641, 8.374, 8.607], [10.906, 5.566, 8.922], [5.502, 0.781, 1.287], [9.85, 3.289, 3.393], [1.341, 7.253, 2.99], [9.04, 1.233, 5.961], [8.356, 0.817, 1.895], [9.533, 3.473, 0.086], [1.495, 1.382, 2.606], [1.572, 4.239, 3.094], [10.948, 5.872, 0.636]], "O": [[4.576, 10.376, 4.732], [0.748, 6.3, 5.702], [10.58, 0.101, 10.223], [2.552, 9.708, 7.144], [1.164, 3.268, 8.577], [10.108, 5.99, 3.346], [7.513, 2.012, 10.301], [0.429, 10.748, 1.133], [10.043, 0.119, 3.772], [4.653, 1.016, 6.384], [4.146, 1.344, 3.868], [5.546, 7.248, 0.269], [2.223, 0.768, 9.161], [4.18, 4.284, 3.912], [8.091, 6.035, 1.372], [6.137, 3.81, 0.062], [4.87, 4.222, 7.382], [7.564, 10.2, 8.729], [7.046, 3.153, 2.709], [6.349, 7.08, 7.414], [10.547, 3.88, 6.321], [3.524, 6.154, 1.528], [2.28, 6.007, 7.855], [2.045, 8.046, 0.005], [6.722, 1.101, 4.574], [4.89, 10.268, 10.578], [6.847, 2.269, 7.642], [8.619, 7.503, 9.867], [3.525, 6.883, 5.771], [8.569, 9.668, 6.228], [4.852, 5.345, 9.622], [9.379, 6.831, 5.662], [4.324, 2.378, 9.644], [10.841, 8.501, 11.146], [3.536, 3.163, 0.98], [7.923, 4.268, 9.161], [2.073, 9.897, 2.683]], "Si": [[4.581, 10.863, 0.683], [1.838, 11.292, 1.864], [1.341, 10.565, 6.383], [8.758, 3.05, 10.022], [3.765, 0.367, 5.158]]}}, "structure_relaxed_by_dft": {"cubic_cell_side_angstrom": 11.377, "positions_angstrom": {"Hf": [[8.508, 1.769, 3.781], [0.071, 4.161, 10.413], [5.829, 11.248, 3.178], [6.33, 8.393, 1.841], [8.749, 2.808, 7.107], [9.186, 7.537, 0.474], [5.866, 3.605, 9.409], [4.436, 6.296, 7.756], [3.06, 2.773, 2.778], [6.959, 2.087, 0.91], [0.751, 4.782, 7.364], [11.049, 7.598, 4.239], [1.546, 5.628, 1.636], [9.537, 4.744, 1.742], [3.67, 6.557, 10.855], [0.678, 8.755, 1.538], [2.469, 5.208, 4.73], [0.585, 7.005, 10.1], [10.074, 10.792, 5.659], [8.842, 10.179, 2.335], [2.81, 1.896, 10.957], [0.171, 1.304, 9.032], [9.556, 4.825, 4.873], [1.647, 7.846, 6.943]], "La": [[5.69, 5.151, 1.952], [2.642, 9.798, 9.657], [3.135, 2.334, 7.586], [6.31, 8.576, 9.747], [10.676, 1.42, 1.111], [6.88, 0.03, 6.922], [0.482, 2.223, 4.686], [9.839, 9.706, 9.106], [5.748, 3.218, 5.386], [3.553, 8.295, 3.611], [7.192, 7.886, 5.167], [8.735, 6.17, 8.029]], "N": [[5.864, 7.176, 3.395], [10.259, 8.63, 2.586], [2.946, 0.042, 0.548], [9.905, 2.596, 8.869], [2.138, 0.435, 5.552], [7.265, 9.73, 3.455], [0.478, 9.226, 5.549], [3.949, 7.804, 9.131], [0.044, 11.35, 7.276], [7.989, 9.127, 0.741], [2.014, 3.713, 5.919], [1.861, 5.382, 10.782], [4.814, 9.728, 1.944], [7.874, 4.161, 5.708], [0.836, 2.324, 10.967], [0.651, 8.382, 8.606], [10.898, 5.572, 8.902], [5.482, 0.818, 1.309], [9.881, 3.287, 3.38], [1.332, 7.245, 2.987], [9.061, 1.213, 5.942], [8.341, 0.828, 1.913], [9.493, 3.457, 0.084], [1.503, 1.388, 2.598], [1.574, 4.213, 3.127], [10.942, 5.823, 0.631]], "O": [[4.588, 10.351, 4.74], [0.734, 6.285, 5.689], [10.559, 0.109, 10.22], [2.551, 9.7, 7.148], [1.143, 3.249, 8.563], [10.112, 5.984, 3.311], [7.487, 2.002, 10.281], [0.434, 10.744, 1.123], [10.059, 0.142, 3.744], [4.648, 0.981, 6.413], [4.142, 1.331, 3.885], [5.54, 7.252, 0.298], [2.216, 0.774, 9.181], [4.182, 4.274, 3.903], [8.075, 6.064, 1.38], [6.135, 3.827, 0.051], [4.874, 4.209, 7.421], [7.561, 10.188, 8.712], [7.088, 3.187, 2.674], [6.328, 7.085, 7.425], [10.542, 3.885, 6.327], [3.501, 6.147, 1.558], [2.26, 6.026, 7.863], [2.055, 8.051, 0.019], [6.709, 1.127, 4.569], [4.897, 10.301, 10.572], [6.861, 2.255, 7.609], [8.628, 7.521, 9.87], [3.497, 6.904, 5.777], [8.623, 9.668, 6.251], [4.841, 5.366, 9.635], [9.337, 6.804, 5.639], [4.314, 2.393, 9.653], [10.863, 8.466, 11.141], [3.525, 3.195, 0.985], [7.91, 4.257, 9.132], [2.084, 9.899, 2.681]], "Si": [[4.583, 10.883, 0.69], [1.841, 11.295, 1.859], [1.342, 10.571, 6.395], [8.738, 3.036, 10.003], [3.765, 0.34, 5.174]]}}, "run_times": ["melt and quench on the learned potential PET-MAD-S 1.6 (with VASP's single points, to correct its pressure), 6 runs (96 to 104 atoms): 5,795 to 8,417 s each on 4 vCPUs (AMD EPYC, Intel Xeon).", "r²SCAN+rVV10 relaxation in VASP, 6 runs (96 to 104 atoms): 819 to 3,067 s each on 16 vCPUs (AMD EPYC, Intel Xeon).", "r²SCAN response to a field in VASP, 4 runs (96 to 104 atoms): 1,480 to 3,577 s each on 16 vCPUs (AMD EPYC, Intel Xeon).", "r²SCAN+rVV10 force constants in VASP, 4 runs (96 to 104 atoms): 920 to 1,111 s each on 16 vCPUs (AMD EPYC).", "r²SCAN+rVV10 elastic constants in VASP, 6 runs (96 to 104 atoms): 1,255 to 3,254 s each on 16 vCPUs (AMD EPYC, Intel Xeon).", "HSE06 levels in VASP, 4 runs (96 to 104 atoms): 334 to 510 s each on 16 vCPUs (AMD EPYC, Intel Xeon).", "r²SCAN optical spectrum in VASP, 4 runs (96 to 104 atoms): 819 to 1,227 s each on 16 vCPUs (AMD EPYC, Intel Xeon)."]}